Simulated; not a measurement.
{"formula": "Re2SeS3", "space_group": "P-1", "property": "band gap", "method": {"name": "HSE06, without phonons or spin–orbit coupling, but for the values that name the coupling", "program": "dft", "known_error": "In our tests on 150 semiconductors to which it gave 1 to 4 eV, HSE06 missed the measured gap by 0.3 eV on average, and was up to about 1 eV too narrow in ionic ones."}, "notes": ["HSE06's band edges were sought on its k-mesh, at points where the ground state's bands lie at or near their edges, and where its own levels pointed to a narrower gap. So a place that symmetry doesn't fix is usually taken from those bands, and is only rough.", "The change that spin–orbit coupling makes to the gap is from HSE06 made self-consistent with it.", "In our tests on 16 gaps under 4 eV, HSE06 with the coupling was 0.2 eV narrower than measured on average, and it can be 1 eV narrower in an ionic crystal.", "Coordinates of k are in the reciprocal axes of the conventional cell."], "values": {"band_gap_eV": 1.62, "gap_type": "indirect", "valence_top_at": "near k = (0.02, −0.17, 0.25)", "conduction_bottom_at": "zone-boundary point k = (0, 0, 0.5)", "least_direct_gap_eV": 1.69, "least_direct_gap_at": "near k = (0.02, −0.1, 0.32)", "band_gap_with_spin_orbit_eV": 1.48, "gap_type_with_spin_orbit": "direct, or nearly so", "least_direct_gap_with_spin_orbit_eV": 1.48}, "structure": {"cell": {"a": 6.434, "b": 6.575, "c": 6.479, "alpha": 91.08, "beta": 104.25, "gamma": 118.93}, "sites": [["Re", "2i", 0.012, 0.2082, 0.0021], ["Re", "2i", 0.4371, 0.1878, 0.0076], ["Se", "2i", 0.2529, 0.6316, 0.2147], ["S", "2i", 0.2343, 0.8517, 0.7537], ["S", "2i", 0.2398, 0.1101, 0.282], ["S", "2i", 0.2795, 0.3948, 0.7872]], "relaxed_in": "r²SCAN+rVV10", "starting_structure": "a calculated one from the Open Quantum Materials Database"}, "ground_state": {"method": "r²SCAN+rVV10", "program": "dft", "energy_above_hull_meV_per_atom": 3, "band_gap_eV": 1.14, "band_gap_with_spin_orbit_eV": 1.04, "magnetic_order": "none"}, "run_times": {"this_property": ["HSE06 single point with band energies, 2 runs (12 atoms): 9 s (3×3×3 k-mesh, bands at 3 k-points) and 21 s (80 k-points, bands at 7 k-points) on 16 vCPUs (AMD EPYC).", "HSE06+SOC single point with band energies (12 atoms, 3×3×3 k-mesh, bands at 3 k-points): 2.4 min on 16 vCPUs (Intel Xeon).", "Together these used 46 vCPU-minutes."]}}